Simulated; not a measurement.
{"film": "amorphous La₂Hf₂O₇", "guest": "Rb", "charge": "+1", "method": "Plane-wave PAW DFT in our DFT code, at Γ, in fixed periodic cells with one added atom of the guest. Many starts were proposed by a learned potential, and r²SCAN found every structure here, with a cutoff of 330 eV, coarse grids and a held total spin. Energies are single points at those structures, with a free spin and the program's search for lower electronic states, in r²SCAN, r²SCAN+rVV10 and PBEsol at 570 eV, and in HSE06 and DD-PBE0 at 510 eV. (The cutoffs are smooth, and the program's warnings quote their upper ends, 10% higher.) Another method may prefer another site, spin or path than r²SCAN's. DD-PBE0 is PBE0 with 1/ε∞ of exact exchange, here 0.24. A full shell with a wide gap was tested for a magnetic state only in r²SCAN. There is no spin–orbit coupling, and no thermal or zero-point term. A cell's highest filled and lowest empty Kohn–Sham levels are given where they lie at the guest, shifted for its images, which can put them outside the gap.", "cells": "The film is modelled by 6 periodic cells, with no surface, which were chosen from 8 for a low energy and a wide gap. First the learned potential PET-MAD-S 1.6 quenched them from the melt at a median rate of about 80 K/ps, with springs to keep hot anions from pairing. r²SCAN, in an earlier build of our DFT code, then aged each by keeping whichever of over 100 local disturbances lowered it, and r²SCAN+rVV10 relaxed it to zero stress. This record uses 2 of them.", "check_against_measurements": "This film and charge haven't been checked. In the method's main check, which it missed, singly charged ions' barriers in SiO₂ and As₂Se₃ were about a quarter too low. Six looser comparisons were from 56% too low to 31% too high, and four disputed or doubtful measurements were missed by factors of 2 to 9.", "known_errors": "Cells' barriers scatter by a median 21% of their mean. A missed chain leaves a barrier too high, and a missed site too low. Searched twice as hard from another seed, 11 barriers under 2.8 eV moved by a mean of 7% (37% at worst). Higher ones are usually too high: 11 moved by a mean of 12% (39% at worst), mostly downwards. The RPA, at r²SCAN's structures, differed from 113 full shells' barriers by a mean of 4%, and VASP's r²SCAN from 14 barriers by 1%. In cells four times as large, 9 barriers at charge +1 moved by a mean of 1.4%, and 3 other saddles weren't found again. Real films have rarer and deeper traps, and other defects, than a few small cells do.", "film_alone": {"atoms_in_a_cell": {"Hf": 20, "La": 20, "O": 70}, "density_g_per_cm3": 7.73, "r²SCAN_permittivity_at_Γ_as_a_median_of_three_cells": {"static": 21.91, "optical": 4.13}, "gap_at_Γ_eV": {"r²SCAN": 4.1, "r²SCAN+rVV10": 4.03, "PBEsol": 3.6, "HSE06": 5.19, "DD-PBE0": 5.84}}, "definitions": "A cell's barrier is the highest top on the lowest chain of hops found that takes the guest from its lowest site to a site at least 10 Å away, and counts from the lowest site. The search, in r²SCAN, pulled the guest from the low sites in many directions, ran elastic bands between some of them, converged the saddles that mattered, and relaxed to both sides of each. The other methods were run only at the first site and r²SCAN's one or two highest tops, so they can miss their own highest. It's that atom's own barrier, with no field and no other defect. The charge is the whole cell's, and the barrier has no correction for its images. The film's strain energy is that of its atoms as they stand, with the guest taken away, over the untouched film. Its lasting change compares the last site with the first, each emptied and relaxed. Two of the film's atoms count as bonded up to 0.33 Å over their covalent radii's sum, unless both are Si, Ge, B or P and they share two or more N, O or C neighbours. A bond is listed as broken or made only if their distance also changes by over 0.5 Å, and a metal's contacts with metals, Si or Ge aren't listed.", "this_charge's_mean_energy_over_the_stablest_at_mid-gap_eV": {"r²SCAN": 0.0, "HSE06": 0.0}, "mean_barrier_eV": {"r²SCAN": 3.16, "r²SCAN+rVV10": 3.17, "PBEsol": 2.69, "HSE06": 3.1, "DD-PBE0": 3.12}, "methods_spread_percent_of_r²SCAN's": 15, "methods_agree_on_the_cells'_order": true, "rates": {"about": "log₁₀ of the rate a second of such a move, from each method's mean barrier, with an assumed prefactor of 10¹³ a second, no field, and the film and the charge unchanged. An error of 0.2 eV is 1.5 powers of ten at 400 °C.", "100 °C": {"r²SCAN": -29.7, "r²SCAN+rVV10": -29.8, "PBEsol": -23.3, "HSE06": -28.9, "DD-PBE0": -29.1, "r²SCAN's_slowest_and_fastest_cells": [-36.6, -22.9]}, "400 °C": {"r²SCAN": -10.7, "r²SCAN+rVV10": -10.7, "PBEsol": -7.1, "HSE06": -10.2, "DD-PBE0": -10.4, "r²SCAN's_slowest_and_fastest_cells": [-14.5, -6.9]}}, "by_cell": {"cell 1": {"search": "4 paths that a learned potential proposed, 133 pulls and 5 bands met 65 sites and 27 converged saddles, in 7,902 force calls, of which the last 4,109 gained little or nothing.", "barrier_eV": {"r²SCAN": 2.66, "r²SCAN+rVV10": 2.66, "PBEsol": 2.2, "HSE06": 2.62, "DD-PBE0": 2.64}, "r²SCAN": {"lowest_site": {"film's_bonds_changed": {"broken": {"Hf–O": 1, "La–O": 9}, "made": {"Hf–O": 1, "La–O": 5}}, "neighbours_Å": "O 2.71, O 2.71, O 2.71, O 2.75, O 2.81, O 2.89, La 3.15", "guest's_Bader_charge_e": 0.8, "cell's_moment_μB": 0, "film's_strain_energy_eV": 1.01, "atoms_within_3.6_Å_of_the_guest_xyz": "O 2.62 0.64 -0.24; O -2.21 -1.31 0.85; O 0.35 2.48 -1.05; O -2.14 0.57 -1.63; O 1.11 1.11 2.33; O -1.97 1.87 1.00; La 0.46 -2.88 -1.18; Hf -3.15 0.29 -0.01; Hf 2.75 0.15 1.76; La 0.45 3.21 1.34; O 2.42 -1.77 1.83; Hf 2.30 2.28 -1.47"}, "highest_top": {"distance_from_the_lowest_site_Å": 6.9, "film's_bonds_changed_since_then": {"broken": {"Hf–O": 2, "La–O": 7}, "made": {"Hf–O": 1, "La–O": 13}}, "neighbours_Å": "O 2.43, O 2.56, O 2.56, O 2.58, O 2.76, La 2.97, La 3.01", "guest's_Bader_charge_e": 0.77, "cell's_moment_μB": 0, "film's_strain_energy_eV": 2.6, "atoms_within_3.6_Å_of_the_guest_xyz": "O -1.11 2.06 -0.65; O 1.56 0.62 1.93; O 0.57 -0.32 -2.48; O -0.72 -2.13 1.26; O -2.49 0.15 1.19; La -0.16 -0.47 2.93; La 2.40 -1.33 -1.24; La -1.58 0.60 -2.72; Hf -2.83 2.06 0.35"}, "hops": [{"top_eV": 1.22, "neighbours_at_the_top_Å": "O 2.64, O 2.67, O 2.67, O 2.71, O 2.80, La 3.18, O 3.22", "next_site_eV": 0.88, "neighbours_there_Å": "O 2.67, O 2.67, O 2.70, O 2.78, O 2.89, La 3.17, O 3.42, O 3.42", "guest_moves_Å": 0.2, "film's_largest_move_Å": 3.0}, {"top_eV": 2.12, "neighbours_at_the_top_Å": "O 2.49, O 2.61, O 2.76, O 2.79, O 2.97, La 3.07, Hf 3.07, La 3.14, O 3.38", "next_site_eV": 0.41, "neighbours_there_Å": "O 2.61, O 2.63, O 2.66, O 2.72, O 2.83, La 3.18", "guest_moves_Å": 5.0, "film's_largest_move_Å": 3.1, "lesser_sites_passed": 4}, {"top_eV": 2.66, "neighbours_at_the_top_Å": "O 2.43, O 2.56, O 2.56, O 2.58, O 2.76, La 2.97, La 3.01", "next_site_eV": 0.55, "neighbours_there_Å": "O 2.63, O 2.69, O 2.87, O 2.88, O 2.89, O 3.01, La 3.17, O 3.27, La 3.34", "guest_moves_Å": 4.9, "film's_largest_move_Å": 1.2, "lesser_sites_passed": 1}, {"top_eV": 0.9, "neighbours_at_the_top_Å": "O 2.75, O 2.81, O 2.85, O 2.88, O 3.02, O 3.17, O 3.25, La 3.25, O 3.31, O 3.35, La 3.37", "next_site_eV": 0.34, "neighbours_there_Å": "O 2.68, O 2.68, O 2.91, O 2.92, O 3.26, O 3.37, La 3.46, O 3.46", "guest_moves_Å": 0.3, "film's_largest_move_Å": 3.2, "lesser_sites_passed": 1}, {"top_eV": 1.86, "neighbours_at_the_top_Å": "O 2.46, O 2.56, O 2.71, O 2.85, La 2.92, O 3.21, O 3.33", "next_site_eV": 0.93, "neighbours_there_Å": "O 2.60, O 2.62, O 2.64, O 2.73, O 2.91, La 3.19, La 3.31", "guest_moves_Å": 3.7, "film's_largest_move_Å": 1.9, "lesser_sites_passed": 1}], "film's_bonds_changed_at_the_end": {"broken": {"Hf–O": 2, "La–O": 10}, "made": {"Hf–O": 3, "La–O": 12}}, "lasting_change_in_the_film_eV": 0.39}}, "cell 2": {"search": "6 paths that a learned potential proposed, 184 pulls and 7 bands met 103 sites and 28 converged saddles, in 11,165 force calls, of which the last 4,849 gained little or nothing.", "barrier_eV": {"r²SCAN": 3.67, "r²SCAN+rVV10": 3.69, "PBEsol": 3.18, "HSE06": 3.58, "DD-PBE0": 3.6}, "r²SCAN": {"lowest_site": {"film's_bonds_changed": {"broken": {"Hf–O": 1, "La–O": 13}, "made": {"Hf–O": 2, "La–O": 12}}, "neighbours_Å": "O 2.81, O 2.82, O 2.88, O 2.91, O 2.91, O 2.91, O 2.92, O 3.12, La 3.31, O 3.37, La 3.47", "guest's_Bader_charge_e": 0.81, "cell's_moment_μB": 0, "film's_strain_energy_eV": 1.28, "atoms_within_3.6_Å_of_the_guest_xyz": "O -0.01 2.81 -0.06; O -1.82 1.33 1.69; O 2.46 -1.15 0.96; O -1.99 1.44 -1.55; O 2.51 1.46 -0.24; O 0.24 -2.86 -0.48; O 1.06 1.21 2.44; O 0.56 -1.95 2.37; La -1.73 -2.63 1.03; Hf -2.03 2.61 0.23; O -3.18 -1.05 0.31; Hf 1.63 2.72 1.15; La 1.18 -1.86 -2.67; O 0.80 0.63 -3.33; Hf 1.71 -3.02 0.91"}, "highest_top": {"distance_from_the_lowest_site_Å": 10.8, "film's_bonds_changed_since_then": {"broken": {"Hf–O": 2, "La–O": 14}, "made": {"Hf–O": 1, "La–O": 13}}, "neighbours_Å": "O 2.51, O 2.52, O 2.57, O 2.70, O 2.92, La 2.95, O 3.04, O 3.12, O 3.33, La 3.40", "guest's_Bader_charge_e": 0.77, "cell's_moment_μB": 0, "highest_filled_level": {"over_the_film's_valence_edge_eV": 0.04, "share_on_the_guest": 0.02}, "film's_strain_energy_eV": 3.87, "atoms_within_3.6_Å_of_the_guest_xyz": "O -2.39 0.43 -0.63; O 2.49 0.29 -0.22; O 0.37 1.05 -2.31; O 0.94 0.24 2.52; O -1.28 2.26 1.33; La 0.44 -2.06 2.06; O 1.06 -2.67 -0.98; O -1.57 -0.60 2.63; Hf -2.82 0.71 1.57; O 1.18 3.03 0.71; Hf 0.56 2.20 2.50; Hf 2.48 0.93 -2.10; La -0.16 -1.91 -2.80; Hf -1.80 1.23 -2.62"}, "hops": [{"top_eV": 2.8, "neighbours_at_the_top_Å": "O 2.42, O 2.49, O 2.59, O 2.85, O 2.88, La 2.91, La 3.04, O 3.05, O 3.06, O 3.27", "next_site_eV": 0.27, "neighbours_there_Å": "O 2.63, O 2.73, O 2.78, O 2.80, O 3.33, O 3.36", "guest_moves_Å": 4.0, "film's_largest_move_Å": 2.6}, {"top_eV": 0.44, "neighbours_at_the_top_Å": "O 2.62, O 2.73, O 2.78, O 2.80, O 3.31, O 3.37", "next_site_eV": 0.28, "neighbours_there_Å": "O 2.62, O 2.74, O 2.78, O 2.83, O 3.32, O 3.40", "guest_moves_Å": 0.1, "film's_largest_move_Å": 1.0}, {"top_eV": 3.14, "neighbours_at_the_top_Å": "O 2.33, O 2.45, O 2.49, O 2.69, O 2.76, La 3.02, O 3.31", "next_site_eV": 2.41, "neighbours_there_Å": "O 2.46, O 2.48, O 2.53, O 2.65, O 2.85, Hf 2.93, O 3.12, La 3.15, O 3.16, O 3.39, O 3.40, La 3.44", "guest_moves_Å": 5.0, "film's_largest_move_Å": 2.4, "lesser_sites_passed": 1}, {"top_eV": 3.67, "neighbours_at_the_top_Å": "O 2.39, O 2.48, O 2.62, O 2.65, O 2.79, Hf 2.85, Hf 2.91, O 3.07, O 3.10, O 3.25", "next_site_eV": 2.96, "neighbours_there_Å": "O 2.43, O 2.47, O 2.53, O 2.59, O 2.62, O 2.73, O 2.90, Hf 3.01, La 3.03, Hf 3.04", "guest_moves_Å": 2.8, "film's_largest_move_Å": 0.6}, {"top_eV": 3.67, "neighbours_at_the_top_Å": "O 2.51, O 2.52, O 2.57, O 2.70, O 2.92, La 2.95, O 3.04, O 3.12, O 3.33, La 3.40", "next_site_eV": 3.13, "neighbours_there_Å": "O 2.63, O 2.72, O 2.79, O 2.80, O 2.90, O 2.98, O 3.07, La 3.08, O 3.27, La 3.27, O 3.34", "guest_moves_Å": 2.0, "film's_largest_move_Å": 1.9}], "film's_bonds_changed_at_the_end": {"broken": {"Hf–O": 2, "La–O": 16}, "made": {"La–O": 14}}, "lasting_change_in_the_film_eV": -0.23}}}, "run_times": ["further relaxations at one charge, in r²SCAN at the searches' cutoff, in our DFT code, 2 runs (111 atoms): 89 to 90 s each on one H100.", "a stretch of the search for hops, in r²SCAN at the searches' cutoff, in our DFT code, 4 runs (111 atoms): 439 to 833 s each on one H100.", "searches for saddles and their ends with a learned potential, and not DFT, 4 runs (111 atoms): 564 to 648 s each on one shared H100.", "saddles from proposed paths, in r²SCAN at the searches' cutoff, in our DFT code, 2 runs (111 atoms): 97 to 211 s each on one H100.", "single points in r²SCAN, with the search for lower states, in our DFT code, 8 runs (110 to 111 atoms): 290 to 944 s each on 8 vCPUs (AMD EPYC 9755).", "single points in r²SCAN, then r²SCAN+rVV10, then PBEsol, with the search for lower states, in our DFT code, 5 runs (111 atoms): 249 to 400 s each on 8 vCPUs (AMD EPYC 9755).", "single points in HSE06, then DD-PBE0, with the search for lower states, in our DFT code, 5 runs (111 atoms): 19 to 29 s each on one H100.", "relaxations of the film with the guest taken out, in r²SCAN at the searches' cutoff, in our DFT code, 2 runs (110 atoms): 712 to 1,129 s each on 4 vCPUs (AMD EPYC 9755)."]}